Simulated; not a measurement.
{"formula": "Ba2RhCuZn6", "space_group": "Fm-3m", "property": "plasma frequency and Fermi velocity", "method": {"name": "r²SCAN", "program": "The DFT code and BoltzTraP2 26.3.1", "known_error": "In our tests on 28 metals, its plasma frequencies missed the measured ones by 13% in the median and were mostly too high, most of all in the magnets Fe and FeSn, at 1.7 and 2.6 times the measured."}, "notes": ["BoltzTraP2 interpolated the bands from 4285 irreducible k-points. The sums over the Fermi surface are at 300 K, without spin–orbit coupling. The plasma frequency is Drude's, unscreened. All electrons are taken to have one mean free path λ, which isn't calculated. Correlations that make electrons heavier are left out."], "structure": {"cell": {"a": 9.623}, "sites": [["Ba", "8c", 0.25, 0.25, 0.25], ["Rh", "4a", 0, 0, 0], ["Cu", "4b", 0.5, 0.5, 0.5], ["Zn", "24e", 0.253, 0, 0]], "relaxed_in": "r²SCAN", "starting_structure": "a calculated one from the Alexandria database"}, "values": {"plasma_frequency_eV": 2.32, "rms_fermi_velocity_1e5_m_per_s": 3.83, "resistivity_times_mean_free_path_1e-16_ohm_m2": 40.4}, "ground_state": {"method": "r²SCAN", "program": "dft", "energy_above_hull_meV_per_atom": 56, "magnetic_order": "none"}, "notes_on_the_results": {"notes": ["On their own k-mesh, these sums have 0.31 states per eV and atom at the Fermi level."]}, "run_times": {"this_property": ["r²SCAN single point with band energies, 2 runs (10 atoms, 6×6×6 k-mesh): 14 s (bands at 20 k-points) and 18 s (bands at 45 k-points) on 4 vCPUs (AMD EPYC).", "r²SCAN single point with band energies, 13 runs (10 atoms, 6×6×6 k-mesh): from 9 s (bands at 104 k-points) to 44 s (bands at 1,428 k-points) on 16 vCPUs (AMD EPYC), summing to 5.4 min.", "BoltzTraP2, band interpolation and Boltzmann transport, 6 runs (10 atoms, 5 bands): from 5 s (20 irreducible k-points) to 37 s (1,540 irreducible k-points) on 4 vCPUs (AMD EPYC), summing to 70 s.", "BoltzTraP2, band interpolation and Boltzmann transport (10 atoms, 5 bands, 4,285 irreducible k-points): 3.4 min on 32 vCPUs (Intel Xeon).", "Together these used 3.3 vCPU-hours."]}}